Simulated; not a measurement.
{"formula": "GaSbO4", "space_group": "Cmmm", "property": "band gap", "method": {"name": "HSE06, without phonons or spin–orbit coupling, but for the values that name the coupling", "program": "dft", "known_error": "In our tests on 31 oxides and halides of Zn, Cd, Ga, In, Ge, Sn or Sb, HSE06's gap was nearly always narrower than the measured one, by 0.55 eV on average."}, "notes": ["The change that spin–orbit coupling makes to the gap is from HSE06 made self-consistent with it."], "values": {"band_gap_eV": 3.05, "gap_type": "direct", "valence_top_at": "Γ", "conduction_bottom_at": "Γ", "least_direct_gap_eV": 3.05, "band_gap_with_spin_orbit_eV": 3.06, "least_direct_gap_with_spin_orbit_eV": 3.06}, "structure": {"cell": {"a": 6.38, "b": 6.614, "c": 3.063}, "sites": [["Ga", "2a", 0, 0, 0], ["Sb", "2c", 0.5, 0, 0.5], ["O", "4h", 0.1935, 0, 0.5], ["O", "4i", 0, 0.3052, 0]], "relaxed_in": "r²SCAN", "starting_structure": "a calculated one from the Materials Project"}, "ground_state": {"method": "r²SCAN", "program": "dft", "energy_above_hull_meV_per_atom": 0, "band_gap_eV": 1.93, "band_gap_with_spin_orbit_eV": 1.94, "magnetic_order": "none"}, "run_times": {"this_property": ["HSE06 single point, 2 runs (6 atoms): 3 s (54 k-points) and 7 s (128 k-points) on 16 vCPUs (Intel Xeon).", "HSE06+SOC single point (6 atoms, 54 k-points): 9 s on 16 vCPUs (AMD EPYC).", "Together these used 5.1 vCPU-minutes."]}}